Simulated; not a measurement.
{"formula": "Sr4Rh2Ga3", "space_group": "C2/m", "property": "Bader charges", "method": {"name": "r²SCAN, with Bader's analysis of the density", "program": "our DFT code", "known_error": "In our tests on over 100 crystals, our DFT code's and VASP's mean charges of an element differed by 0.01 e in the median, and by about 0.3 e at most, in perchlorates, where our DFT code's match a calculation with all the electrons."}, "notes": ["Sites are numbered by element in the order of the structure's list, and are given only where an element's atoms differ by 0.05 e or more.", "A Bader charge is not an oxidation state: in a salt it's usually smaller, and in an alloy it also counts how the atoms share the space.", "Our own script averages the atoms' charges, and gives any maximum of the density on a bond between two like atoms of a non-metal or metalloid to those atoms.", "Electrons between the atoms, as in an electride, count as an atom's unless the density has a maximum there."], "structure": {"cell": {"a": 16.901, "b": 3.995, "c": 7.587, "beta": 109.89}, "sites": [["Sr", "4i", 0.2279, 0, 0.1904], ["Sr", "4i", 0.4247, 0, 0.6114], ["Rh", "4i", 0.4173, 0, 0.0517], ["Ga", "2a", 0, 0, 0], ["Ga", "4i", 0.0998, 0, 0.7582]], "relaxed_in": "r²SCAN", "starting_structure": "a calculated one from the Alexandria database"}, "values": {"mean_charges_e": {"Sr": 1.18, "Rh": -1.33, "Ga": -0.68}, "charges_of_unlike_sites_e": {"Ga1": -0.06, "Ga2": -1.0}, "mean_basin_volumes_Å3": {"Sr": 23.8, "Rh": 27.6, "Ga": 30.2}}, "ground_state": {"method": "r²SCAN", "program": "our DFT code", "energy_above_hull_meV_per_atom": 67, "magnetic_order": "none"}, "run_times": {"this_property": ["Our DFT code, r²SCAN single point with Bader charges (9 atoms, 432 k-points): 16 s on 16 vCPUs (AMD EPYC)."]}}